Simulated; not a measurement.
{"formula": "Ag5Zn2Ga2", "space_group": "P-1", "property": "relaxed structure and formation energy", "method": {"name": "r²SCAN", "program": "dft", "known_error": "On alloys and other crystals with few anions or none in our tests, it missed measured formation enthalpies by 0.05 eV per atom and volumes by 1.5% on average. Its competing phases and elements may have used any of our builds. Put on one zero, their energies agreed within 0.13 meV per atom in nine of ten, but about one magnetic run in fifty ended in another state."}, "notes": ["A learned potential took the relaxation's first steps, and DFT finished it. No distortion of lower symmetry was looked for, except any that an order of spins or orbitals brings, so the crystal may be unstable against one.", "The hull is built from a list of measured and predicted phases of these elements, in the same method. Most of those were relaxed by a learned potential and then loosely by DFT, which in a few left the potential's cell as it was.", "In our tests the cohesive energies of 22 transition metals missed by 0.4 eV per atom on average, and a compound carries its elements' errors in proportion.", "The states at the Fermi level are averaged over about 0.1 eV.", "A label such as Ag1 counts that element's sites, in the structure's order.", "The formation energy is relative to fcc Ag, hcp Zn and α-Ga.", "Our list of phases has no other structure of this formula, so none was compared."], "structure": {"cell": {"a": 4.845, "b": 4.894, "c": 6.616, "alpha": 82.35, "beta": 74.69, "gamma": 78.01}, "sites": [["Ag", "1a", 0, 0, 0], ["Ag", "2i", 0.3191, 0.6758, 0.6602], ["Ag", "2i", 0.4293, 0.8943, 0.2295], ["Zn", "2i", 0.1167, 0.2306, 0.5578], ["Ga", "2i", 0.2255, 0.4459, 0.1158]], "relaxed_in": "r²SCAN", "before_relaxation": {"source": "a calculated one from the Alexandria database", "space_group": "P-1", "cell": {"a": 4.856, "b": 5.029, "c": 6.759, "alpha": 82.25, "beta": 74.33, "gamma": 75.6}, "sites": [["Ag", "1a", 0, 0, 0], ["Ag", "2i", 0.3155, 0.6744, 0.6604], ["Ag", "2i", 0.4276, 0.8998, 0.2337], ["Zn", "2i", 0.1151, 0.2341, 0.5639], ["Ga", "2i", 0.2312, 0.443, 0.1049]]}}, "values": {"formation_energy_eV_per_atom": 0.021, "energy_above_hull_meV_per_atom": 56, "cohesive_energy_eV_per_atom": 2.53, "band_gap_eV": 0.0, "states_at_fermi_level_per_eV_per_atom": 0.28, "unenhanced_sommerfeld_coefficient_mJ_per_K2_per_mol_of_atoms": 0.65, "density_g_per_cm3": 9.12, "volume_Å3_per_atom": 16.39, "magnetic_order": "none", "dimensions_of_bonding": 3, "is_polar": false, "nearest_neighbours_Å": {"Zn–Zn": 2.74, "Ag–Ga": 2.75, "Ag–Zn": 2.75}, "neighbours": {"Ag1": "4 Ga (2 at 2.79 and 2 at 2.90 Å), 6 Ag (2 at 2.81, 2 at 2.84 and 2 at 2.90 Å) and 2 Zn at 2.94 Å [cuboctahedron]", "Ag2": "4 Zn (1 at 2.75, 2 at 2.79 and 1 at 2.83 Å), 3 Ga (1 at 2.80, 1 at 2.89 and 1 at 3.02 Å) and 5 Ag at 2.84 to 2.90 Å [cuboctahedron]", "Ag3": "3 Ga (1 at 2.75, 1 at 2.84 and 1 at 2.94 Å), 3 Zn (1 at 2.80, 1 at 2.81 and 1 at 2.84 Å) and 6 Ag at 2.81 to 3.02 Å [cuboctahedron]", "Zn": "2 Zn at 2.74 and 2.99 Å, 8 Ag at 2.75 to 2.94 Å and 2 Ga at 2.80 and 2.92 Å [cuboctahedron]", "Ga": "8 Ag at 2.75 to 3.02 Å, 2 Zn at 2.80 and 2.92 Å and 2 Ga at 2.81 and 2.91 Å [cuboctahedron]"}, "lowest_mixture_of_other_formulas": [{"formula": "Ag4ZnGa", "space_group": "Pnma", "share_of_atoms": 0.697, "formation_energy_eV_per_atom": -0.036, "structure_is_from": "Alexandria"}, {"formula": "Ag6Zn7", "space_group": "R-3m", "share_of_atoms": 0.197, "formation_energy_eV_per_atom": -0.052, "structure_is_from": "Alexandria"}, {"formula": "Ga", "share_of_atoms": 0.106}], "energy_above_that_mixture_meV_per_atom": 56}, "notes_on_the_results": {"notes": ["No lower state came from starting with parallel spins."]}, "run_times": {"relaxation_and_ground_state": ["The learned potential PET-MAD, first guess at the structure, which DFT may not use (9 atoms): 16 s on 4 vCPUs (AMD EPYC).", "r²SCAN single point, 2 runs (9 atoms): 14 s (72 k-points, spin-polarised) and 15 s (224 k-points, light settings) on 4 vCPUs (AMD EPYC).", "r²SCAN single point, 3 runs (9 atoms): from 11 s to 18 s (both of those: 224 k-points, spin-polarised, light settings) on 16 vCPUs (AMD EPYC), summing to 43 s.", "r²SCAN relaxation, 2 runs (9 atoms, 7 steps): 20 s (280 k-points) and 31 s (600 k-points) on 16 vCPUs (AMD EPYC).", "r²SCAN single point with band energies (9 atoms, 320 k-points, bands at 804 k-points): 25 s on 16 vCPUs (AMD EPYC).", "Together these used 35 vCPU-minutes."]}}